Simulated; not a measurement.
{"formula": "KYO2", "space_group": "P6_3/mmc", "property": "effective masses", "method": {"name": "r²SCAN without spin–orbit coupling or phonons, as the bare bands' conductivity masses, averaged over each edge's carriers at 300 K", "program": "The DFT code and BoltzTraP2 26.3.1", "known_error": "We have no test on bands as narrow as its holes', whose masses depend strongly on the functional, and whose real carriers often hop as small polarons, while in our tests the electrons' masses of 12 semiconductors were 8% off HSE06's."}, "notes": ["A carrier's mass is the harmonic mean over directions.", "The distance to the next band is the least at one k-point, among the states within 0.1 eV of the edge.", "The remaining notes are on the crystal's structure and ground state.", "The gap in r²SCAN is typically 20 to 30% too narrow, by our tests."], "caution": "Some of these results are doubtful; see the notes after them.", "structure": {"cell": {"a": 3.451, "c": 12.423}, "sites": [["K", "2c", "1/3", "2/3", 0.25], ["Y", "2a", 0, 0, 0], ["O", "4f", "1/3", "2/3", 0.5931]], "relaxed_in": "r²SCAN", "starting_structure": "a calculated one from the Alexandria database"}, "values": {"electron_mass_mₑ": 0.78, "electron_masses_by_direction_mₑ": {"in the ab plane": 0.8, "along c": 0.76}, "electron_density_of_states_mass_mₑ": 1.7, "effective_density_of_conduction_states_at_300_K_per_cm3": 5.6e+19, "conduction_bottom_at": "M", "distance_to_the_next_conduction_band_eV": 0.46, "hole_mass_mₑ": 3.5, "hole_masses_by_direction_mₑ": {"in the ab plane": 2.6, "along c": 11}, "hole_density_of_states_mass_mₑ": 12, "effective_density_of_valence_states_at_300_K_per_cm3": 1e+21, "valence_top_at": "Γ", "distance_to_the_next_valence_band_eV": 0.0}, "ground_state": {"method": "r²SCAN", "program": "dft", "energy_above_hull_meV_per_atom": 0, "magnetic_order": "none"}, "notes_on_the_results": {"notes": ["Four bands meet at the valence top, to within 5 meV.", "HSE06 puts the conduction bottom at Γ, so the electrons' masses may differ from these."]}, "run_times": {"this_property": ["r²SCAN single point with band energies, 4 runs (8 atoms, 98 k-points): from 7 s (bands at 57 k-points) to 11 s (bands at 165 k-points) on 4 vCPUs (Intel Xeon), summing to 36 s.", "r²SCAN single point with band energies, 2 runs (8 atoms, 98 k-points, bands at 320 k-points): 5 to 9 s each on 16 vCPUs (Intel Xeon).", "BoltzTraP2, band interpolation and Boltzmann transport (8 atoms, 8 bands, 401 irreducible k-points): 54 s on 4 vCPUs (AMD EPYC).", "Together these used 9.7 vCPU-minutes."]}}